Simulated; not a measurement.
{"formula": "Rb2MnO3", "space_group": "Cmcm", "property": "lattice thermal conductivity", "of": {"temperature_K": 300}, "method": {"name": "the phonons' Boltzmann equation with three-phonon, four-phonon and isotope scattering but none by spins, and wave-like tunnelling between branches, on forces from r²SCAN+U", "program": "The DFT code, phono3py 4.13 and FourPhonon 1.3, with our own scripts for the force constants", "known_error": "In our test of r²SCAN near 300 K on 7 crystals with such strongly damped phonons, it was typically a factor of 1.4 from the measured value, and mostly too low. None of those was a metal or a magnet, or held hydrogen."}, "notes": ["The crystal is taken as perfectly ordered, and any mixing of its elements on one kind of site, as in a solid solution, would usually lower the conductivity, and greatly if their masses differ widely.", "The conductivity is a mean over directions, for the perfect lattice as it is at 0 K, whether or not that survives to this temperature.", "The force constants were fitted to the forces in 118 randomly displaced supercells, with Born charges found by perturbation theory with PBEsol+U, on the crystal as relaxed in that, with a U of 3.9 eV on Mn.", "The forces are those of the antiferromagnetic state that was calculated, at 0 K. Heat that the spins carry is left out, and so is their scattering of phonons. That scattering would lower the lattice's part, above all where the spins are disordered. In our test at 300 K, MnF₂, MnO and MnTe, and NiO and Fe₂O₃ with a U, came out at 0.7 to 1.4 times their measured conductivities, but Cr₂O₃ at 3.4 times.", "The strongest bonds set the cubic forces' share, which says little of a loosely held atom.", "The carriers' medians are weighted by the heat that each mode carries, and that of the free path needn't be the product of the other two. These medians follow whichever modes still carry the heat, so more scattering can raise them.", "The carriers' speed along a direction is only its part that way, and the figures that name no direction are of the mean.", "Branches are counted from the lowest at each wavevector.", "The phonons' mesh has 770 wavevectors, and a listed mode's share of the heat is that of all its equivalent wavevectors together. The modes nearest Γ also stand for the longer waves that the mesh misses, so their shares, and those of the lowest frequencies, depend on the mesh. The four-phonon rates are sampled at random, so the lifetime and share of a mode that is scattered mostly that way can be far off.", "Tunnelling between branches is in the conductivity, and is left out of the shares of the heat and of the medians.", "An element's sites are numbered in the order in which the structure lists them.", "The heat capacity and the diffusivity too are the vibrations' alone.", "Wavevectors q are in the reciprocal axes of the conventional cell.", "The remaining notes are on the crystal's structure and ground state.", "In our tests on oxides, the gap in r²SCAN with a U missed measured ones by 0.5 eV on average, and was about as often too wide as too narrow.", "r²SCAN+U can choose the wrong magnetic order, or give one to a crystal that really has none."], "caution": "Some of these results are doubtful; see the notes after them.", "values": {"conductivity_W_per_m_K": 2.1, "conductivity_by_axis_W_per_m_K": {"a": 1.2, "b": 1.1, "c": 4.2}, "isotopically_pure_conductivity_W_per_m_K": 2.1, "conductivity_in_100_nm_grains_W_per_m_K": 1.9, "conductivity_by_axis_within_one_100_nm_grain_W_per_m_K": {"a": 0.99, "b": 0.95, "c": 3.9}, "frequency_below_which_heat_is_carried_in_100_nm_grains_cm-1": {"50%": 236, "90%": 507}, "percent_of_heat_by_the_lowest_three_branches_in_100_nm_grains": 28, "lattice_thermal_diffusivity_mm2_per_s": 1.0, "isochoric_heat_capacity_MJ_per_m3_K": 2.06, "heat_carriers": {"median_free_path_nm": 4.0, "median_speed_km_per_s": 3.0, "median_lifetime_ps": 0.93, "percent_of_heat_capacity_that_carries_half_the_heat": 3.3}, "heat_carriers_along_the_best_direction": {"median_speed_km_per_s": 3.6, "median_lifetime_ps": 0.72, "percent_of_heat_capacity_that_carries_half_the_heat": 2.6}, "heat_carriers_along_the_worst_direction": {"median_speed_km_per_s": 1.7, "median_lifetime_ps": 3.0, "percent_of_heat_capacity_that_carries_half_the_heat": 0.47}, "frequency_below_which_heat_is_carried_cm-1": {"50%": 204, "90%": 505}, "percent_of_heat_by_frequency_cm-1": {"0 to 100": 41, "100 to 200": 8, "200 to 300": 16, "300 to 400": 11, "400 to 500": 13, "500 to 600": 9, "over 600": 2}, "percent_of_heat_by_branch": {"1": 8, "2": 13, "3": 12, "4": 2, "5": 2, "6": 1, "7 to 36": 62}, "modes_that_carry_the_most_heat": [{"branch": 3, "at": "q = (0, 0, 1/11)", "equivalent_wavevectors": 2, "frequency_cm-1": 31, "speed_km_per_s": 4.9, "lifetime_ps": 22, "percent_of_heat": 2.4}, {"branch": 3, "at": "q = (1/5, 0, 0)", "equivalent_wavevectors": 2, "frequency_cm-1": 30, "speed_km_per_s": 4.6, "lifetime_ps": 15, "percent_of_heat": 1.8}, {"branch": 2, "at": "q = (1/5, 0, 1/11)", "equivalent_wavevectors": 4, "frequency_cm-1": 27, "speed_km_per_s": 3.0, "lifetime_ps": 18, "percent_of_heat": 1.4}, {"branch": 2, "at": "q = (1/5, 1/7, 1/11)", "equivalent_wavevectors": 8, "frequency_cm-1": 31, "speed_km_per_s": 2.7, "lifetime_ps": 12, "percent_of_heat": 1.3}, {"branch": 3, "at": "q = (1/5, 1/7, 0)", "equivalent_wavevectors": 4, "frequency_cm-1": 39, "speed_km_per_s": 4.1, "lifetime_ps": 8.1, "percent_of_heat": 1.3}, {"branch": 28, "at": "q = (1/5, 2/7, 1/11)", "equivalent_wavevectors": 8, "frequency_cm-1": 445, "speed_km_per_s": 13, "lifetime_ps": 0.71, "percent_of_heat": 1.0}, {"branch": 30, "at": "q = (0, 1/7, 1/11)", "equivalent_wavevectors": 4, "frequency_cm-1": 510, "speed_km_per_s": 23, "lifetime_ps": 0.46, "percent_of_heat": 1.0}, {"branch": 3, "at": "q = (0, 1/7, 1/11)", "equivalent_wavevectors": 4, "frequency_cm-1": 40, "speed_km_per_s": 4.4, "lifetime_ps": 5.4, "percent_of_heat": 1.0}], "heat_capacity_weighted_anharmonic_linewidth_percent_of_frequency": 4.7, "cubic_forces_at_classical_thermal_displacements_percent_of_harmonic": 21, "four_phonon_percent_of_heat_carrying_phonons_scattering": 20, "tunnelling_percent_of_conductivity": 13}, "structure": {"cell": {"a": 10.313, "b": 7.196, "c": 5.425}, "sites": [["Rb", "8g", 0.1621, 0.1481, 0.25], ["Mn", "4c", 0, 0.5642, 0.25], ["O", "4c", 0, 0.8085, 0.25], ["O", "8e", 0.3799, 0, 0]], "relaxed_in": "r²SCAN+U (U = 1.7 eV on Mn)", "starting_structure": "a calculated one from the Alexandria database"}, "ground_state": {"method": "r²SCAN+U", "program": "dft", "energy_above_hull_meV_per_atom": 39, "magnetic_order": "antiferromagnetic"}, "notes_on_the_results": {"notes": ["The conductivity would be 26% higher without four-phonon scattering, and 1% lower in the relaxation-time approximation.", "Our own correction for the longest sound waves, which phono3py's mesh samples poorly, gives 6% of the conductivity.", "The grains' walls are taken to scatter every phonon. The conductivity in grains includes 0.28 W/(m K) of tunnelling, which was calculated again with the walls' scattering added to the modes' widths. The values by axis within one grain include tunnelling.", "Tunnelling isn't calculated again for the mean values without four-phonon scattering and with one isotope of each element, but is held at 0.28 W/(m K).", "By the fitted force constants, the lowest optical mode at Γ is 61 cm⁻¹, with 66% of its kinetic energy on Rb and 33% on O (26% on O1); and the lowest mode of the waves that double the cell, at the zone-boundary point q = (1, 0, 0), is 41 cm⁻¹, moving the atoms mostly along c, with 99% of its kinetic energy on Rb. A mode can be low because its atoms are heavy, so these shares needn't show which atom is held most loosely.", "At 300 K its phonons are strongly damped. Heat then also shifts their frequencies, which is left out, and can change the value by a third or more.", "A separate calculation of its harmonic spectrum, by frozen waves, found no imaginary mode at its own wavevectors."]}, "run_times": {"this_property": ["Drawing of randomly displaced supercells: 2 s on 4 vCPUs (AMD EPYC).", "r²SCAN+U single point, 122 runs (spin-polarised): from 7 s (36 atoms, 2×2×2 k-mesh) to 76 s (60 atoms, 12 k-points) on 16 vCPUs, summing to 65 min.", "PBEsol+U single point, 2 runs (12 atoms, spin-polarised): 21 s (75 k-points) and 48 s (192 k-points) on 4 vCPUs (Intel Xeon).", "PBEsol+U relaxation (12 atoms, 75 k-points, spin-polarised, 6 steps): 40 s on 4 vCPUs (Intel Xeon).", "PBEsol+U single point with band energies (12 atoms, 192 k-points, bands at 72 k-points, spin-polarised): 26 s on 16 vCPUs (Intel Xeon).", "PBEsol+U single point with band energies, 3 runs (12 atoms, 192 k-points, spin-polarised): from 44 s (bands at 10 k-points) to 65 s (bands at 40 k-points) on 4 vCPUs (Intel Xeon), summing to 2.6 min.", "PBEsol+U DFPT permittivity and Born charges with their ground state (12 atoms, 120 k-points, further k-points of its own for the field's response, spin-polarised): 62 s on 16 vCPUs (Intel Xeon).", "phono3py and FourPhonon, phonon Boltzmann transport with three-phonon scattering and randomly sampled four-phonon processes, after a fit of force constants to given forces (12 atoms, 770 three-phonon q-points): 5.1 min on 16 vCPUs (Intel Xeon).", "Together these used 19 vCPU-hours."]}}